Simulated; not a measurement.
{"title": "First ligand exchange, on amorphous InGaZnO₄ with 6.9 OH per nm²: AlEt₃ monomer binds at O–H and loses Et as C₂H₆", "sort": "first ligand exchange", "process": "Steps of this sort occur in a precursor's half-cycle of atomic layer deposition. These molecules and this surface are one of many combinations that were calculated for comparison, and need not be a working process.", "equation": "O–H* + AlEt₃ → O–AlEt₂* + C₂H₆", "notation": "A star marks what is bound to the surface. Et is ethyl. AlEt₃ arrives as a monomer. Such compounds can form dimers or chains, and the energies leave out what it takes to part those.", "surface": "amorphous InGaZnO₄ with 6.9 OH per nm²", "molecules": ["AlEt₃, triethylaluminium", "C₂H₆, ethane"], "series": [{"series": "on several surfaces: AlEt₃ monomer binds at X–H and loses Et as C₂H₆", "what_changes": "the surface", "here": "amorphous InGaZnO₄ with 6.9 OH per nm²"}, {"series": "on amorphous InGaZnO₄ with 6.9 OH per nm²: MEt₃ binds at O–H and loses Et as C₂H₆", "what_changes": "the central atom M", "here": "Al (monomer)"}, {"series": "on amorphous InGaZnO₄ with 6.9 OH per nm²: AlL₃ binds at O–H and loses L as HL", "what_changes": "the ligand L", "here": "Et (monomer)"}, {"series": "on amorphous InGaZnO₄ with 6.9 OH per nm²: AlEt₃ monomer loses one Et after another, the first as it arrives from the gas", "what_changes": "the number of ligands already lost", "here": 0}], "method": {"slab": "The slab was cut from a glass that the learned potential PET-MAD-S 1.6 quenched from the melt, and that r²SCAN+rVV10 relaxed to zero stress. Its lower part is held, and carries three split water molecules. That potential placed the water, and annealed the slab, and r²SCAN+rVV10 then chose among several forms. This is one patch of 1.2 nm² of one glass, whose sites differ from each other and from other patches'. For this record DFT relaxed all but the 49 held atoms of the slab's 105 (Ga₁₂In₁₂Zn₁₂H₁₄O₅₅), in a periodic cell of 10.83 by 10.76 Å at 88° (1.16 nm²) that is 30 Å high. Any DFT that went into making the slab beforehand, as for its lattice constants, was done in our DFT code, another plane-wave PAW code.", "dft": "Plane-wave PAW DFT in VASP 6.6.1, with a cutoff of 500 eV, the Γ point alone, Gaussian smearing of 0.01 eV and a dipole correction. Each gas is one molecule in a box, at the same cutoff. The PAW datasets are VASP's Al, C_GW_new, Ga_d, H_GW, In_d, O_GW_new and Zn_GW, whose projectors are applied in real space on slabs. Structures were converged on r²SCAN+rVV10's own forces, to 0.03 eV/Å unless a doubt says otherwise, by our optimiser, in which a learned potential only chooses the next point. Each energy is then a single point from a fresh start, with its total moment held at a whole number. Where a closed shell on a slab had orbitals that polarise easily, or a narrow gap, a start with opposed moments was tried too, and a triplet if that won, if the gap was narrow or, in r²SCAN+rVV10, if one atom had filled and empty levels close together. A molecule with a small gap was tried at other total moments. Other methods began from r²SCAN+rVV10's moments, and on a slab kept an open shell's total. The lowest state is given, and that search can miss a lower one. The values in HSE06-D3(BJ), rev-vdW-DF2 and RPBE are such single points on r²SCAN+rVV10's structures, and not those methods' own minima or saddles. RPBE has no dispersion term, so can put a state that dispersion binds, as it does a large adsorbed molecule, far too high. Short launches in RPBE start each run, seed its spins, and print the charges of r²SCAN+rVV10's orbitals, which they then hold still. Their energies and forces, of which VASP can warn, aren't used.", "search": "Paths were searched with the potential PET-MAD (PET-MAD-S 1.6, learned from r²SCAN without spin), with D3(BJ) added. From 32 choices of reacting atoms it relaxed 288 poses with the bonds half made, tried to climb from 36 of them to saddles, and drove the bonds from 20 other starts, and found 38 paths, repeats included. The choices were of these sorts: at an OH bonded to one Ga, with that group's own hydrogen; at an OH bonded to two Zn, with that group's own hydrogen; at an OH bonded to one Ga and one In, with that group's own hydrogen; at an OH bonded to one Ga, with the proton of a neighbour, an OH bonded to one Ga; at an OH bonded to two Zn, with the proton of a neighbour, an OH bonded to one In and one Zn; at an OH bonded to one Ga, with the proton of a neighbour, an OH bonded to two Zn; at an OH bonded to one Ga and one In, with the proton of a neighbour, an OH bonded to one Ga and one In; at an OH bonded to one Ga and one In, with that group's own hydrogen, from a start that also touches an OH bonded to two Zn; and 3 more. A second learned potential made 192 further searches for saddles and relaxed 200 poses of the adsorbed gas. The path that is given began as the second potential's proposal. 10 of the lowest paths were then tried in DFT. The record gives one that runs downhill from the gas if there is one, and otherwise the lowest, preferring those without side reactions. Each saddle has a negative curvature in DFT, and was followed down on both sides. A lower path, or another reaction altogether, may exist. Any barrier between the gas and the path's start wasn't searched for in DFT.", "zero_point_terms": "They are harmonic, from the vibrations of 14 atoms at and around the reacting bonds, with all the others held. Each is for r²SCAN+rVV10's own states, and needn't suit a method whose value is between others. None is given for a value whose free molecule isn't wholly among those atoms. DFT's are from central differences of 0.03 Å, which soften the turning of an X–H, so that a free H₂'s or HF's reads up to about 200i cm⁻¹. "}, "known_errors": ["This sort of step missed our check against measurements. Against 4 measured apparent activation energies, of silanes with silica's OH and of water with Al–CH₃, with zero-point terms added, r²SCAN+rVV10 was off by 0.27 eV on average (31% of their mean size), and too low in 2. On the same structures the error was 0.26 eV (30%) in HSE06-D3(BJ), 0.28 eV (33%) in rev-vdW-DF2, 0.48 eV (56%) in RPBE. Of 5 differences over 0.3 eV between those cases, r²SCAN+rVV10 had the right sign in 3, and was off by 0.45 eV (55%) on average. One reference was measured in supercritical CO₂, and one is our slope through two measured rates. No barrier of a metal precursor, or on a nitride, was checked. As a rough test of energies, one molecule's ligand exchanges in r²SCAN+rVV10 released this share of a whole cycle's measured heat, which includes the film's condensation: 72% for Al₂O₃. These checks, and any counts of repeated searches, are from calculations in our DFT code, another code. On our DFT code's structures for 81 cases, VASP's barriers and energies differed from that code's by a mean 0.016 eV in r²SCAN+rVV10 (1.4% of their mean size), by 0.009 eV or less in HSE06-D3(BJ) and RPBE (under 1%), and by 0.031 eV in rev-vdW-DF2 (3%). In the 38 quickest of 64 cases that were repeated whole, r²SCAN+rVV10's values differed by a median 0.013 eV (1%). But three of those searches ended with another path or site, and had values up to fourfold, or 1.5 eV, apart.", "In 97 random steps of this kind, searched with one potential, a second search with twice the tries found a path more than 0.1 eV lower, or one with no barrier, in 16, where barriers averaged 0.9 eV. Three slower ones hadn't ended, and neither search can find a mechanism that wasn't among its routes.", "In our DFT code, a finer k-mesh moved barriers and reaction energies by under 0.01 eV on average (under 1%), and by 0.17 eV at most.", "Energies are electronic ones, extrapolated to no smearing, with no zero-point, thermal or entropy terms and no spin–orbit coupling. They hold for this slab and coverage, and the slab's size wasn't varied for this case."], "reacting_bonds": {"site_and_mechanism": "at an OH bonded to one Ga and one In, with that group's own hydrogen, from a start that also touches an O atom bonded to two Ga and one Zn", "bonds_to_form": ["H96–C108", "Al106–O82"], "bonds_to_break": ["O82–H96", "Al106–C108"], "pairs_that_the_search_drew_together": ["Al106–O69"]}, "outcome": "One saddle was found on the path.", "values": [{"quantity": "barrier", "definition": "The energy of the saddle less that of the adsorbed complex. The path itself starts 0.24 eV above the latter, and no barrier between those two was calculated.", "eV": {"r²SCAN+rVV10": 0.43, "HSE06-D3(BJ)": 0.48, "rev-vdW-DF2": 0.35, "RPBE": 0.29}, "agreement": "The slab's 3 methods with dispersion span 0.13 eV, or 30% of r²SCAN+rVV10's value.", "zero_point_term_to_add_eV": {"r²SCAN+rVV10": -0.1}}, {"quantity": "saddle's energy from the gas", "definition": "The energy of the saddle less that of the reactants apart. It's negative where the saddle lies below the gas's level.", "eV": {"r²SCAN+rVV10": -1.69, "HSE06-D3(BJ)": -1.6, "rev-vdW-DF2": -1.44, "RPBE": -0.04}, "agreement": "The slab's 3 methods with dispersion agree on the sign, and span 0.25 eV, or 15% of r²SCAN+rVV10's value. RPBE, without dispersion, has the same sign as r²SCAN+rVV10."}, {"quantity": "reverse barrier", "definition": "The energy of the saddle less that of the path's end.", "eV": {"r²SCAN+rVV10": 2.01, "HSE06-D3(BJ)": 2.05, "rev-vdW-DF2": 1.95, "RPBE": 2.02}, "agreement": "The slab's 3 methods with dispersion span 0.10 eV, or 5% of r²SCAN+rVV10's value.", "zero_point_term_to_add_eV": {"r²SCAN+rVV10": -0.14}}, {"quantity": "adsorption energy", "definition": "The energy of the adsorbed complex less that of the reactants apart. It's negative where the gas binds, before it reacts. Places near the reacting sites were searched, and DFT also began from the lowest pose of a separate search over the whole face.", "eV": {"r²SCAN+rVV10": -2.12, "HSE06-D3(BJ)": -2.08, "rev-vdW-DF2": -1.79, "RPBE": -0.33}, "agreement": "The slab's 3 methods with dispersion agree on the sign, and span 0.33 eV, or 16% of r²SCAN+rVV10's value. RPBE, without dispersion, has the same sign as r²SCAN+rVV10."}, {"quantity": "reaction energy", "definition": "The energy of the products apart less that of the reactants apart. It's negative where the step releases energy. The surface after was relaxed from this path's end, and may not be in its lowest form.", "eV": {"r²SCAN+rVV10": -3.28, "HSE06-D3(BJ)": -3.22, "rev-vdW-DF2": -3.04, "RPBE": -2.31}, "agreement": "The slab's 3 methods with dispersion agree on the sign, and span 0.24 eV, or 7% of r²SCAN+rVV10's value. RPBE, without dispersion, has the same sign as r²SCAN+rVV10."}, {"quantity": "reaction energy before anything leaves", "definition": "The energy of the path's end less that of the reactants apart.", "eV": {"r²SCAN+rVV10": -3.69, "HSE06-D3(BJ)": -3.65, "rev-vdW-DF2": -3.39, "RPBE": -2.06}, "agreement": "The slab's 3 methods with dispersion agree on the sign, and span 0.30 eV, or 8% of r²SCAN+rVV10's value. RPBE, without dispersion, has the same sign as r²SCAN+rVV10."}, {"quantity": "desorption energy of what leaves", "definition": "The energy of the products apart less that of the path's end. It includes the surface's relaxation afterwards, and no barrier to it was searched for.", "eV": {"r²SCAN+rVV10": 0.42, "HSE06-D3(BJ)": 0.43, "rev-vdW-DF2": 0.35, "RPBE": -0.24}, "agreement": "The slab's 3 methods with dispersion agree on the sign, and span 0.08 eV, or 19% of r²SCAN+rVV10's value. RPBE, without dispersion, has the opposite sign to r²SCAN+rVV10."}], "rate_constants": {"about": "log₁₀ of rates in s⁻¹ over one saddle at one site, by harmonic transition-state theory. Each takes its method's energies, and r²SCAN+rVV10's quantum vibrations of the atoms that the zero-point terms cover, with those under 50 cm⁻¹ raised to that. The spread is that of the methods with dispersion. It isn't the whole error, since tunnelling, other paths, anharmonic motion and the other atoms' entropy are left out. None is given where a barrier is too low for the theory, or from a molecule that the method binds by under 3kT. They haven't been checked against measurements, and aren't rates of growth or etching.", "tables": [{"of": "From the adsorbed complex over the saddle. The molecule can desorb instead, so this doesn't rank gases by how readily they react.", "rates": [{"celsius": 100, "log10_per_second": {"r²SCAN+rVV10": 8.0, "HSE06-D3(BJ)": 7.4, "rev-vdW-DF2": 9.1, "RPBE": 10.0}, "spread_in_decades": 1.7}, {"celsius": 200, "log10_per_second": {"r²SCAN+rVV10": 9.0, "HSE06-D3(BJ)": 8.5, "rev-vdW-DF2": 9.8, "RPBE": 10.5}, "spread_in_decades": 1.3}, {"celsius": 300, "log10_per_second": {"r²SCAN+rVV10": 9.6, "HSE06-D3(BJ)": 9.2, "rev-vdW-DF2": 10.3, "RPBE": 10.9}, "spread_in_decades": 1.1}, {"celsius": 400, "log10_per_second": {"r²SCAN+rVV10": 10.0, "HSE06-D3(BJ)": 9.7, "rev-vdW-DF2": 10.6, "RPBE": 11.1}, "spread_in_decades": 0.9}]}, {"of": "Backwards from the path's end over the saddle. The molecule can desorb instead, so this doesn't rank gases by how readily they react.", "rates": [{"celsius": 100, "log10_per_second": {"r²SCAN+rVV10": -12.8, "HSE06-D3(BJ)": -13.3, "rev-vdW-DF2": -12.0, "RPBE": null}, "spread_in_decades": 1.3}, {"celsius": 200, "log10_per_second": {"r²SCAN+rVV10": -7.4, "HSE06-D3(BJ)": -7.8, "rev-vdW-DF2": -6.8, "RPBE": null}, "spread_in_decades": 1.0}, {"celsius": 300, "log10_per_second": {"r²SCAN+rVV10": -3.9, "HSE06-D3(BJ)": -4.3, "rev-vdW-DF2": -3.4, "RPBE": null}, "spread_in_decades": 0.9}, {"celsius": 400, "log10_per_second": {"r²SCAN+rVV10": -1.4, "HSE06-D3(BJ)": -1.7, "rev-vdW-DF2": -1.0, "RPBE": null}, "spread_in_decades": 0.7}]}]}, "notes": ["A separate search over sites and conformers found no product of this equation alone that lies more than 0.05 eV below this path's.", "HSE06-D3(BJ)'s exact exchange is on VASP's coarser grid (PRECFOCK = Fast). "], "states": {"about": "All of these are r²SCAN+rVV10's, unless a key names another method. An atom's number is its place in the cell, and a bonded neighbour is any atom within about 1.3 times the sum of the covalent radii, which at a saddle can be a mere contact. Energies count from the surface before the step, with any arriving gas far away. An imaginary wavenumber is from DFT's curvature along a direction that the optimiser's model gave, so its size is roughly a lower limit. Stiff vibrations are the harmonic ones above 1300 cm⁻¹, of the atoms around the reacting bonds alone. A slab's gap and edges are those of the whole thin slab at its k-points, surface states and underside included, so they aren't the material's own. Where a molecule has no bound empty level, its LUMO is a state of its box. The dipole is the whole cell's, and is positive where its positive end is on top. Bader's charges are from VASP's smooth valence density, in basins that critic2 found, and in tests lay up to 0.23 e from those of our DFT code (about 6% of Si's, and 10% of H's). ", "in_order": [{"state": "the surface before the step", "is": "a minimum", "lengths_Å": {"O82–H96": 0.96}, "stiff_vibrations_per_cm": [3811], "bonded_neighbours_Å": {"O69": "Zn73 1.88, Ga81 1.91, Ga84 1.94", "O82": "H96 0.96, Ga84 1.95, In63 2.11", "H96": "O82 0.96"}, "bader_charges_e": {"O69": -1.25, "O82": -1.3, "H96": 0.66}, "gap_eV": {"r²SCAN+rVV10": 1.87, "HSE06-D3(BJ)": 3.0}, "band_edges_from_the_vacuum_eV": {"r²SCAN+rVV10": {"highest_filled": -5.87, "lowest_empty": -4.0}, "HSE06-D3(BJ)": {"highest_filled": -6.69, "lowest_empty": -3.68}}, "dipole_e_Å": -0.35}, {"state": "the arriving gas", "is": "a molecule of AlC₆H₁₅", "lengths_Å": {"Al106–C108": 1.96}, "stiff_vibrations_per_cm": [1426, 2974, 3007], "bonded_neighbours_Å": {"Al106": "C115 1.96, C122 1.96, C108 1.96", "C108": "H112 1.10, H113 1.10, C107 1.53, Al106 1.96"}, "bader_charges_e": {"Al106": 2.22, "C108": -0.65}, "homo_lumo_gap_eV": {"r²SCAN+rVV10": 5.05, "HSE06-D3(BJ)": 5.73}}, {"state": "the adsorbed complex", "is": "a minimum off the path, the lowest that was found with the gas whole, which may lie at another site", "energy_eV": -2.12, "lengths_Å": {"Al106–C108": 1.99, "Al106–O66": 1.89, "Al106–Ga81": 3.28}, "stiff_vibrations_per_cm": [1441, 2962, 3020, 3724], "bonded_neighbours_Å": {"O66": "H102 1.00, Ga81 1.84, Al106 1.89", "Ga81": "O79 1.83, O66 1.84, O67 1.84, O69 1.88", "Al106": "O66 1.89, C115 1.99, C108 1.99, C122 2.01", "C108": "H113 1.10, H112 1.10, C107 1.54, Al106 1.99"}, "bader_charges_e": {"O66": -1.4, "Ga81": 1.89, "Al106": 2.31, "C108": -0.56, "sum over the atoms from the gas": 0.01}, "gap_eV": {"r²SCAN+rVV10": 1.1, "HSE06-D3(BJ)": 2.01}, "dipole_e_Å": -0.63, "other_bonds_since_the_reactants": "O66–Al106 formed"}, {"state": "the path's start", "is": "a minimum", "energy_eV": -1.87, "lengths_Å": {"H96–C108": 2.13, "Al106–O82": 2.99, "O82–H96": 0.98, "Al106–C108": 2.03, "Al106–O69": 1.89}}, {"state": "the saddle", "is": "a saddle", "energy_eV": -1.69, "lengths_Å": {"H96–C108": 1.43, "Al106–O82": 2.81, "O82–H96": 1.21, "Al106–C108": 2.14, "Al106–O69": 1.83}, "angles_deg": {"O82–H96–C108": 171, "Al106–C108–H96": 67, "H96–O82–Al106": 42, "C108–Al106–O82": 63}, "imaginary_wavenumber_per_cm": 921, "stiff_vibrations_per_cm": [1330, 1422, 1569, 2965, 3016], "bonded_neighbours_Å": {"O69": "Al106 1.83, Zn73 1.94, Ga81 1.96, Ga84 2.15", "O82": "H96 1.21, Ga84 1.87, In63 2.06", "H96": "O82 1.21", "Al106": "O69 1.83, C122 1.98, C115 1.98, C108 2.14", "C108": "H112 1.10, H113 1.10, C107 1.54, Al106 2.14"}, "bader_charges_e": {"O69": -1.41, "O82": -1.25, "H96": 0.45, "Al106": 2.33, "C108": -0.54}, "gap_eV": {"r²SCAN+rVV10": 1.37, "HSE06-D3(BJ)": 2.27}, "dipole_e_Å": -0.49}, {"state": "the path's end", "is": "a minimum", "energy_eV": -3.69, "lengths_Å": {"H96–C108": 1.1, "Al106–O82": 1.82, "O82–H96": 3.63, "Al106–C108": 4.79, "Al106–O69": 1.87}, "stiff_vibrations_per_cm": [1395, 1490, 1498, 3002, 3069, 3093], "bonded_neighbours_Å": {"O69": "Al106 1.87, Zn73 1.94, Ga81 1.95, Ga84 2.16", "O82": "Al106 1.82, Ga84 1.90, In63 2.08", "H96": "C108 1.10", "Al106": "O82 1.82, O69 1.87, C122 1.96, C115 1.98", "C108": "H112 1.09, H113 1.09, H96 1.10, C107 1.52"}, "bader_charges_e": {"O69": -1.4, "O82": -1.41, "H96": -0.03, "Al106": 2.35, "C108": -0.01}, "gap_eV": {"r²SCAN+rVV10": 1.17, "HSE06-D3(BJ)": 2.07}, "dipole_e_Å": -0.63}, {"state": "the surface after the step", "is": "a minimum", "lengths_Å": {"Al106–O82": 1.82, "Al106–O69": 1.87}, "bonded_neighbours_Å": {"O69": "Al106 1.87, Zn73 1.94, Ga81 1.95, Ga84 2.16", "O82": "Al106 1.82, Ga84 1.90, In63 2.08", "Al106": "O82 1.82, O69 1.87, C122 1.96, C115 1.98"}, "bader_charges_e": {"O69": -1.4, "O82": -1.41, "Al106": 2.35}, "gap_eV": {"r²SCAN+rVV10": 1.14, "HSE06-D3(BJ)": 2.04}, "band_edges_from_the_vacuum_eV": {"r²SCAN+rVV10": {"highest_filled": -5.64, "lowest_empty": -4.5}, "HSE06-D3(BJ)": {"highest_filled": -6.24, "lowest_empty": -4.2}}, "dipole_e_Å": -0.67}, {"state": "the leaving gas", "is": "a molecule of C₂H₆", "lengths_Å": {"H96–C108": 1.09}, "stiff_vibrations_per_cm": [1403, 1495, 1497, 3023, 3089, 3093], "bonded_neighbours_Å": {"H96": "C108 1.09", "C108": "H113 1.09, H112 1.09, H96 1.09, C107 1.52"}, "bader_charges_e": {"H96": -0.07, "C108": 0.11}, "homo_lumo_gap_eV": {"r²SCAN+rVV10": 8.34, "HSE06-D3(BJ)": 8.75}}]}, "structures": {"about": "Positions in Å of the reacting groups and the atoms that hold them, with the vacuum along +z. The slab is periodic in its plane, so two bonded atoms may be printed a cell apart. The minima and saddles are r²SCAN+rVV10's.", "the path's start": "In63 12.36 2.54 16.12; O69 10.24 6.67 17.07; Zn73 10.24 8.45 16.28; Ga81 8.39 6.36 16.51; O82 11.78 4.27 17.13; Ga84 11.03 5.30 15.71; H96 11.30 4.31 17.98; Al106 10.83 6.52 18.86; C107 10.01 3.30 19.32; C108 9.99 4.82 19.58; H109 9.38 2.76 20.03; H110 9.64 3.05 18.32; H111 11.01 2.87 19.42; H112 10.26 4.97 20.64; H113 8.93 5.14 19.53; C114 13.31 8.16 19.04; C115 12.81 6.75 18.71; H116 13.11 8.43 20.08; H117 14.40 8.29 18.89; H118 12.81 8.93 18.43; H119 13.13 6.48 17.69; H120 13.34 6.02 19.35; C121 8.45 8.22 19.63; C122 9.95 7.99 19.86; H123 8.20 8.39 18.57; H124 7.86 7.34 19.92; H125 8.03 9.07 20.19; H126 10.10 7.79 20.93; H127 10.50 8.93 19.69", "the saddle": "In63 12.34 2.56 16.16; O69 10.26 6.68 17.08; Zn73 10.24 8.44 16.25; Ga81 8.41 6.35 16.51; O82 11.69 4.25 17.14; Ga84 11.05 5.25 15.69; H96 11.09 4.48 18.17; Al106 11.01 6.46 18.73; C107 10.13 3.02 19.25; C108 10.29 4.55 19.35; H109 9.50 2.63 20.05; H110 9.69 2.73 18.29; H111 11.11 2.52 19.33; H112 10.70 4.78 20.35; H113 9.27 4.98 19.34; C114 13.49 8.07 19.02; C115 12.98 6.69 18.59; H116 13.31 8.25 20.08; H117 14.57 8.20 18.85; H118 12.99 8.89 18.48; H119 13.28 6.49 17.55; H120 13.49 5.91 19.18; C121 8.59 7.92 19.81; C122 10.10 7.71 19.97; H123 8.31 8.25 18.79; H124 8.02 7.00 19.98; H125 8.18 8.68 20.49; H126 10.31 7.41 21.00; H127 10.62 8.68 19.86", "the path's end": "In63 12.28 2.63 16.17; O69 10.31 6.66 17.06; Zn73 10.28 8.44 16.30; Ga81 8.44 6.37 16.54; O82 11.60 4.36 17.10; Ga84 10.99 5.27 15.55; H96 8.61 2.46 17.93; Al106 11.34 5.71 18.29; C107 6.68 1.49 18.21; C108 7.62 2.68 18.34; H109 5.69 1.73 18.60; H110 6.57 1.20 17.16; H111 7.06 0.62 18.77; H112 7.77 2.95 19.39; H113 7.22 3.56 17.84; C114 13.00 8.14 18.90; C115 13.06 6.67 18.46; H116 12.61 8.24 19.91; H117 13.98 8.64 18.89; H118 12.33 8.73 18.26; H119 13.57 6.60 17.49; H120 13.72 6.12 19.16; C121 9.60 6.61 20.46; C122 10.19 5.33 19.84; H123 10.38 7.31 20.77; H124 8.96 7.14 19.74; H125 8.98 6.41 21.34; H126 9.36 4.66 19.54; H127 10.74 4.77 20.60"}, "run_times": ["search for the step's paths with the learned potential PET-MAD and D3(BJ) (127 atoms): 10,561 s on 16 vCPUs (AMD EPYC).", "first guesses at the step's saddles with the learned potential PET-MAD and D3(BJ) (127 atoms): 557 s on 16 vCPUs (AMD EPYC).", "searches for saddles and their ends with a learned potential, and not DFT, 3 runs (127 atoms): 53 to 275 s each on one shared H100.", "turning groups about their bonds, with no energies: 2 s on 4 vCPUs (AMD EPYC).", "relaxations with a learned potential, and not DFT, 2 runs (119 to 127 atoms): 35 to 56 s each on one shared H100.", "checks of the proposed structures with the learned potential PET-MAD and D3(BJ), 2 runs (127 atoms): 56 to 251 s each on 8 vCPUs (AMD EPYC).", "r²SCAN+rVV10 relaxation in VASP, with the learned potential PET-MAD choosing the steps, 11 runs (105 to 127 atoms): 792 to 3,378 s each on 32 vCPUs (AMD EPYC, Intel Xeon).", "r²SCAN+rVV10 single point in VASP, after a rough start in RPBE, 14 runs (105 to 127 atoms): 679 to 1,732 s each on 32 vCPUs (AMD EPYC, Intel Xeon).", "r²SCAN+rVV10 relaxation of a molecule in VASP, with the learned potential PET-MAD choosing the steps, 4 runs (8 to 22 atoms): 127 to 2,821 s each on 8 vCPUs (AMD EPYC).", "r²SCAN+rVV10 single point of a molecule in VASP, after a rough start in RPBE, 3 runs (8 to 22 atoms): 112 to 212 s each on 8 vCPUs (AMD EPYC).", "r²SCAN+rVV10 search for saddles and their ends in VASP, with the learned potential PET-MAD choosing the steps (127 atoms): 25,971 s on 32 vCPUs (Intel Xeon).", "search for the lowest product with the learned potential PET-MAD and D3(BJ) (127 atoms): 1,367 s on 16 vCPUs (AMD EPYC).", "rev-vdW-DF2 single point of a molecule in VASP, after a rough start in RPBE, 2 runs (8 to 22 atoms): 46 to 99 s each on 8 vCPUs (AMD EPYC).", "RPBE single point of a molecule in VASP, after a rough start in RPBE, 2 runs (8 to 22 atoms): 42 to 57 s each on 8 vCPUs (AMD EPYC).", "HSE06-D3(BJ) single point of a molecule in VASP, after a rough start in RPBE, 2 runs (8 to 22 atoms): 57 to 80 s each on 8 vCPUs (AMD EPYC).", "rev-vdW-DF2 single point in VASP, after a rough start in RPBE, 5 runs (105 to 127 atoms): 559 to 1,032 s each on 16 vCPUs (AMD EPYC, Intel Xeon).", "RPBE single point in VASP, after a rough start in RPBE, 5 runs (105 to 127 atoms): 404 to 559 s each on 16 vCPUs (AMD EPYC, Intel Xeon).", "HSE06-D3(BJ) single point in VASP, after a rough start in RPBE, 5 runs (105 to 127 atoms): 1,047 to 1,704 s each on 32 vCPUs (AMD EPYC, Intel Xeon).", "r²SCAN+rVV10 force constants by finite differences in VASP, 5 runs (105 to 127 atoms): 10,100 to 22,043 s each on 32 vCPUs (AMD EPYC).", "r²SCAN+rVV10 force constants by finite differences in VASP, 2 runs (8 to 22 atoms): 2,114 to 2,853 s each on 8 vCPUs (AMD EPYC)."]}